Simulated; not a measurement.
{"material": "amorphous SiO₂/largely crystalline HfO₂ with an oxide layer of 50% Ba and 50% La", "family": "dipole layers between amorphous silica and largely crystalline hafnia", "design": {"dopant": "Ba", "codopant": "La", "share": 50}, "added_cations_1e14_per_cm2": {"Ba": 3.63, "La": 3.63}, "method": "Learned potentials made this structure. NEP89 quenched the two films, and PET-MAD relaxed them, and then, with every mass set to 25 u, melted the middle of the stack at 5000 K, held it at 3200 K for 4.5 ps, cooled it to 1400 K in 9 ps and then to 100 K, and relaxed it. r²SCAN at 500 eV (PAW, Γ point, dipole correction) then relaxed it for up to 12 steps, towards 0.12 eV/Å. Atoms tagged 0 stayed where the potentials put them, and those tagged 2 moved as one body. The undoped stacks' and crystalline oxides' values were calculated beforehand in the DFT code, with the same PAW files. A threshold shift is the vacuum step of a blank, which is the same stack with a layer of HfO₂, less this stack's.", "check_against_measurements": "This method missed its check: for six elements, differences between mean shifts were 0.32 V off, where 0.25 was allowed and predicting no change gives 0.44. That supports a large change's direction, and not its size. The other quantities are unchecked. No measured shift was compared for Ba.", "limits": "There is no silicon channel, gate metal or fixed charge, and the layer was put at the interface by hand. The potentials have no explicit long-range electrostatics. PET-MAD's energies favour large dipoles more than r²SCAN's do, so it probably exaggerates differences between layers. The slab's free faces can set its gap. The melt's height is fixed by an assumed volume for each oxide, which the added thickness mostly repeats.", "note": "This is one small glass. Its step scatters from glass to glass by 0.6 to 1.2 V, depending on the layer, so only the mean of many is a prediction. A state's shares are as the DFT code divides it among the atoms, and another division would give other shares.", "zero_of_the_shifts": "The blank only adds HfO₂ to HfO₂, which should shift nothing, yet its vacuum step lies 0.26 ± 0.05 V from that of the stack with no layer, for an unknown cause. So the zero of these shifts is unsure by about that much, and those from the blank were mostly more negative than the measured ones.", "threshold_shift_of_all_cells_V": {"mean": -1.017, "standard_error": 0.071, "cells": 128, "mean_from_the_stack_with_no_layer": -0.752}, "r2SCAN": {"vacuum_step_hafnia_less_silica_eV": -0.496, "slab_gap_eV": 4.063, "highest_filled_state_shares": {"O": 0.94, "Si": 0.0, "Hf": 0.05, "La": 0.01, "Ba": 0.0}, "lowest_empty_state_shares": {"O": 0.61, "Si": 0.06, "Hf": 0.06, "La": 0.17, "Ba": 0.11}, "threshold_shift_V": -1.075, "largest_force_left_eV_per_angstrom": 0.087, "dopants": {"Ba": {"effective_coordination_number": 4.61, "oxygen_bond_angstrom": 2.708, "share_of_its_oxygens_on_Si": 0.8, "share_of_its_oxygens_on_Hf": 0.27}, "La": {"effective_coordination_number": 5.53, "oxygen_bond_angstrom": 2.408, "share_of_its_oxygens_on_Si": 0.3, "share_of_its_oxygens_on_Hf": 0.74}}, "Si_O_Si_bridges": 42, "oxygens_on_one_Si": 12, "O_O_bonds": 0}, "structure_from_the_learned_potentials": {"cell_angstrom": [10.5, 10.5, 30.0], "elements": "O Si Si O O Si Si O O Si O O O O O O Si Si O O O O O Si O O O O O Si O O Si Si Si O O O O O Si O Si O O Si O Si O O O O O O Si Si Si O Si O Si O O O O O Si Si Si O O O O O O O Hf O O Hf Hf O Hf O Hf O O Hf O O O Hf O O Hf O Hf O O Hf O O O O Hf O O O Hf Hf O O O Hf O Hf O Hf O O O Hf O Hf O Hf O O O Hf O O Hf O O Hf O Hf O O O Hf O O La O O La O Ba O O Ba La La O O O O Ba O Ba", "tags": "011101101001001000001100111100000101100011010011010001100011010011011000122121121211212112122221111211222212211222212111211221121211122122112122111111111111111111", "positions_angstrom": [[3.617, 1.126, 7.594], [7.926, 0.686, 12.071], [5.823, 2.86, 11.984], [8.34, 1.08, 10.553], [2.63, 7.328, 5.767], [6.936, 5.645, 11.735], [1.646, 1.228, 11.09], [6.095, 4.151, 6.004], [6.626, 4.25, 12.544], [1.507, 3.139, 6.39], [9.418, 0.23, 6.221], [1.948, 8.19, 10.238], [2.141, 4.634, 6.151], [0.182, 6.115, 6.213], [6.061, 2.963, 10.383], [10.441, 2.784, 6.057], [6.279, 2.517, 6.194], [1.749, 6.162, 6.543], [7.219, 9.412, 7.072], [8.988, 1.961, 8.144], [2.24, 10.325, 11.764], [8.878, 1.249, 13.226], [2.459, 2.173, 5.493], [8.832, 9.543, 7.173], [2.858, 4.732, 14.517], [4.339, 8.612, 11.131], [7.257, 6.88, 12.732], [2.488, 7.854, 12.834], [9.32, 8.074, 6.777], [2.61, 7.685, 8.862], [4.846, 8.746, 6.534], [6.202, 2.205, 7.793], [6.778, 5.261, 6.994], [9.194, 6.989, 15.158], [9.443, 6.507, 7.149], [0.368, 1.018, 10.082], [0.79, 3.979, 15.904], [1.699, 2.822, 7.984], [9.465, 6.393, 8.78], [7.808, 2.2, 5.742], [8.346, 8.102, 12.542], [5.644, 6.227, 10.91], [3.26, 8.761, 6.31], [9.322, 7.619, 11.313], [5.09, 1.649, 5.477], [9.194, 1.832, 6.519], [2.859, 1.719, 10.102], [2.73, 8.774, 11.56], [9.324, 9.931, 8.672], [8.232, 5.32, 10.838], [3.969, 6.852, 9.176], [2.619, 8.9, 7.788], [6.53, 4.688, 8.494], [10.345, 1.105, 15.971], [2.371, 4.439, 16.035], [3.077, 2.262, 8.621], [6.088, 8.315, 7.44], [6.265, 6.781, 6.95], [9.583, 6.21, 10.424], [1.421, 2.332, 12.218], [3.602, 1.123, 5.963], [4.333, 2.96, 12.473], [8.343, 5.433, 6.65], [1.749, 6.509, 8.15], [7.705, 9.556, 12.168], [8.84, 8.266, 14.089], [5.746, 3.326, 8.871], [9.413, 0.905, 9.358], [5.075, 7.553, 10.143], [5.972, 8.356, 9.072], [3.092, 10.142, 5.46], [4.138, 3.494, 8.721], [9.526, 2.73, 20.699], [0.348, 7.946, 22.516], [0.397, 9.697, 24.471], [1.294, 7.62, 18.689], [1.763, 9.695, 22.996], [1.952, 9.338, 16.107], [6.776, 4.274, 18.784], [7.012, 2.689, 23.015], [0.268, 7.852, 20.389], [5.6, 0.944, 22.526], [8.031, 2.61, 19.219], [4.015, 7.442, 19.261], [9.603, 4.44, 24.107], [1.278, 9.699, 20.878], [8.456, 9.693, 24.537], [0.13, 4.381, 20.376], [4.067, 4.672, 19.099], [8.123, 4.438, 22.728], [6.788, 2.694, 20.876], [7.012, 6.19, 23.014], [3.198, 9.694, 24.531], [8.457, 6.193, 24.536], [1.762, 2.694, 22.994], [3.783, 1.12, 18.775], [5.525, 8.089, 20.409], [5.767, 1.896, 15.307], [8.423, 9.787, 16.965], [7.015, 9.691, 23.01], [9.117, 8.449, 19.496], [4.272, 2.736, 20.644], [5.642, 2.689, 24.487], [5.596, 4.438, 22.528], [1.762, 6.196, 22.996], [2.878, 7.946, 22.712], [0.656, 10.118, 18.533], [8.126, 7.941, 22.723], [9.602, 7.942, 24.106], [5.572, 4.353, 20.406], [6.445, 6.208, 20.796], [5.597, 7.934, 22.528], [8.456, 2.688, 24.54], [9.604, 0.942, 24.105], [5.642, 6.187, 24.487], [0.049, 9.763, 16.755], [0.346, 4.444, 22.515], [5.24, 0.96, 20.372], [8.29, 2.511, 17.012], [6.554, 1.035, 18.81], [0.399, 2.695, 24.472], [2.893, 2.889, 19.076], [6.814, 9.738, 20.841], [4.345, 4.443, 24.109], [5.641, 9.691, 24.478], [2.578, 6.114, 18.912], [1.659, 6.168, 20.847], [2.88, 0.943, 22.71], [1.626, 2.65, 20.832], [4.345, 7.942, 24.109], [9.062, 0.803, 19.35], [9.44, 4.084, 18.585], [0.342, 1.016, 20.259], [2.876, 4.447, 22.713], [0.398, 6.193, 24.473], [7.764, 9.804, 18.871], [0.351, 0.949, 22.515], [4.346, 0.942, 24.107], [10.208, 6.085, 14.268], [1.032, 1.998, 18.516], [8.129, 0.941, 22.72], [10.333, 2.786, 17.14], [3.199, 2.694, 24.523], [3.199, 6.196, 24.528], [2.898, 9.509, 18.515], [2.578, 5.894, 16.804], [10.208, 7.776, 16.193], [7.718, 0.888, 15.386], [3.18, 3.269, 16.835], [5.879, 4.121, 16.256], [0.324, 5.384, 10.979], [8.054, 6.233, 16.007], [3.356, 1.649, 14.46], [1.743, 7.264, 14.942], [8.177, 6.335, 18.516], [6.49, 1.43, 12.389], [1.456, 4.445, 18.837], [9.596, 6.094, 20.378], [4.273, 9.712, 20.485], [2.775, 4.805, 11.595], [6.563, 8.156, 18.673], [9.93, 3.767, 13.034]]}, "structure_after_r2SCAN": {"cell_angstrom": [10.5, 10.5, 30.0], "elements": "O Si Si O O Si Si O O Si O O O O O O Si Si O O O O O Si O O O O O Si O O Si Si Si O O O O O Si O Si O O Si O Si O O O O O O Si Si Si O Si O Si O O O O O Si Si Si O O O O O O O Hf O O Hf Hf O Hf O Hf O O Hf O O O Hf O O Hf O Hf O O Hf O O O O Hf O O O Hf Hf O O O Hf O Hf O Hf O O O Hf O Hf O Hf O O O Hf O O Hf O O Hf O Hf O O O Hf O O La O O La O Ba O O Ba La La O O O O Ba O Ba", "tags": "011101101001001000001100111100000101100011010011010001100011010011011000122121121211212112122221111211222212211222212111211221121211122122112122111111111111111111", "positions_angstrom": [[3.617, 1.126, 7.594], [7.894, 0.689, 11.975], [5.793, 2.865, 11.979], [8.276, 1.111, 10.466], [2.63, 7.328, 5.767], [6.923, 5.648, 11.723], [1.636, 1.222, 11.075], [6.095, 4.151, 6.004], [6.581, 4.268, 12.543], [1.507, 3.139, 6.39], [9.418, 0.23, 6.221], [1.931, 8.218, 10.208], [2.141, 4.634, 6.151], [0.182, 6.115, 6.213], [6.068, 2.984, 10.381], [10.441, 2.784, 6.057], [6.279, 2.517, 6.194], [1.749, 6.162, 6.543], [7.219, 9.412, 7.072], [8.988, 1.961, 8.144], [2.23, 10.322, 11.753], [8.896, 1.223, 13.092], [2.459, 2.173, 5.493], [8.832, 9.543, 7.173], [2.766, 4.83, 14.202], [4.342, 8.656, 11.084], [7.222, 6.919, 12.677], [2.529, 7.82, 12.746], [9.32, 8.074, 6.777], [2.61, 7.685, 8.862], [4.846, 8.746, 6.534], [6.202, 2.205, 7.793], [6.778, 5.261, 6.994], [9.118, 7.058, 15.001], [9.443, 6.507, 7.149], [0.345, 1.015, 10.087], [0.756, 4.062, 15.614], [1.699, 2.822, 7.984], [9.465, 6.393, 8.78], [7.808, 2.2, 5.742], [8.301, 8.142, 12.444], [5.632, 6.223, 10.889], [3.26, 8.761, 6.31], [9.289, 7.638, 11.242], [5.09, 1.649, 5.477], [9.194, 1.832, 6.519], [2.849, 1.678, 10.077], [2.736, 8.786, 11.514], [9.324, 9.931, 8.672], [8.222, 5.316, 10.838], [3.969, 6.852, 9.176], [2.619, 8.9, 7.788], [6.53, 4.688, 8.494], [10.381, 1.191, 15.715], [2.35, 4.476, 15.72], [3.077, 2.262, 8.621], [6.088, 8.315, 7.44], [6.265, 6.781, 6.95], [9.572, 6.207, 10.416], [1.428, 2.322, 12.201], [3.602, 1.123, 5.963], [4.296, 2.935, 12.424], [8.343, 5.433, 6.65], [1.749, 6.509, 8.15], [7.636, 9.567, 12.02], [8.791, 8.37, 13.975], [5.746, 3.326, 8.871], [9.404, 0.906, 9.346], [5.074, 7.557, 10.138], [5.972, 8.356, 9.072], [3.092, 10.142, 5.46], [4.138, 3.494, 8.721], [9.538, 2.789, 20.411], [0.373, 8.004, 22.199], [0.421, 9.755, 24.154], [1.307, 7.661, 18.368], [1.787, 9.754, 22.679], [1.922, 9.409, 15.823], [6.782, 4.32, 18.494], [7.036, 2.747, 22.698], [0.291, 7.907, 20.074], [5.625, 1.002, 22.209], [8.044, 2.667, 18.93], [4.026, 7.506, 18.936], [9.628, 4.498, 23.79], [1.318, 9.752, 20.555], [8.48, 9.751, 24.219], [0.156, 4.429, 20.069], [4.088, 4.716, 18.767], [8.147, 4.497, 22.411], [6.793, 2.752, 20.569], [7.036, 6.248, 22.697], [3.223, 9.752, 24.214], [8.482, 6.251, 24.219], [1.787, 2.753, 22.677], [3.81, 1.183, 18.452], [5.524, 8.148, 20.096], [5.673, 1.927, 15.14], [8.417, 9.864, 16.7], [7.039, 9.749, 22.693], [9.125, 8.512, 19.223], [4.28, 2.792, 20.34], [5.666, 2.747, 24.17], [5.62, 4.496, 22.211], [1.786, 6.254, 22.679], [2.902, 8.004, 22.395], [0.641, 10.171, 18.236], [8.151, 7.999, 22.406], [9.626, 8.0, 23.789], [5.576, 4.405, 20.099], [6.456, 6.267, 20.463], [5.622, 7.993, 22.211], [8.481, 2.747, 24.223], [9.628, 1.0, 23.788], [5.667, 6.245, 24.17], [0.024, 9.838, 16.471], [0.371, 4.502, 22.198], [5.255, 1.023, 20.06], [8.302, 2.608, 16.72], [6.575, 1.099, 18.503], [0.423, 2.753, 24.155], [2.906, 2.938, 18.78], [6.821, 9.798, 20.535], [4.369, 4.501, 23.792], [5.666, 9.749, 24.16], [2.597, 6.167, 18.611], [1.7, 6.22, 20.531], [2.904, 1.001, 22.393], [1.646, 2.712, 20.522], [4.369, 8.0, 23.792], [9.072, 0.864, 19.062], [9.458, 4.144, 18.312], [0.347, 1.074, 19.961], [2.9, 4.506, 22.395], [0.422, 6.251, 24.156], [7.774, 9.859, 18.605], [0.375, 1.007, 22.197], [4.371, 1.0, 23.79], [10.097, 6.157, 14.081], [1.044, 2.048, 18.232], [8.153, 1.0, 22.403], [10.348, 2.856, 16.874], [3.224, 2.752, 24.206], [3.224, 6.254, 24.211], [2.882, 9.576, 18.256], [2.622, 5.906, 16.514], [10.134, 7.808, 16.056], [7.627, 0.965, 15.197], [3.138, 3.284, 16.489], [5.786, 4.193, 16.042], [0.322, 5.395, 10.956], [7.946, 6.311, 15.807], [3.275, 1.508, 14.344], [1.661, 7.288, 14.779], [8.161, 6.388, 18.277], [6.481, 1.438, 12.359], [1.476, 4.492, 18.518], [9.641, 6.154, 20.091], [4.29, 9.777, 20.188], [2.786, 4.836, 11.587], [6.558, 8.231, 18.367], [9.956, 3.766, 13.0]]}, "run_times": ["melt and quench of 2 cells with the learned potential PET-MAD, 64 runs (162 atoms): 1,986 to 5,332 s each on 4 vCPUs (AMD EPYC, Intel Xeon).", "r²SCAN relaxation, 128 runs (162 atoms): 138 to 1,000 s each on 16 vCPUs (AMD EPYC, Intel Xeon).", "HSE06 single point, 4 runs (162 atoms): 457 to 751 s each on 16 vCPUs (AMD EPYC)."]}